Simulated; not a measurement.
{"formula": "NH4(HF)3F", "space_group": "R3c", "property": "lattice thermal conductivity", "of": {"temperature_K": 600}, "method": {"name": "the phonons' Boltzmann equation with three-phonon, four-phonon and isotope scattering, and wave-like tunnelling between branches, on forces from r²SCAN+rVV10", "program": "The DFT code, phono3py 4.13 and FourPhonon 1.3, with our own scripts for the force constants", "known_error": "In our tests near 300 K, some in PBEsol, crystals that were too anharmonic for this method or had imaginary modes came out at 0.3 to 4 times the measured value."}, "notes": ["An element's sites are numbered in the order in which the structure lists them.", "Wavevectors q are in the reciprocal axes of the conventional cell.", "The remaining notes are on the crystal's structure and ground state.", "In a crystal of molecules, the gap in r²SCAN+rVV10 was typically 35 to 45% narrower than by G₀W₀ in our tests."], "caution": "Some of these results are doubtful; see the notes after them.", "values": {"conductivity_W_per_m_K": null}, "structure": {"cell": {"a": 7.616, "c": 11.594}, "sites": [["N", "6a", 0, 0, 0], ["H", "6a", 0, 0, 0.0883], ["H", "18b", 0.0077, 0.1899, 0.2574], ["H", "18b", 0.0119, 0.1332, 0.9718], ["F", "6a", 0, 0, 0.2472], ["F", "18b", 0.0151, 0.3214, 0.266]], "relaxed_in": "r²SCAN+rVV10", "starting_structure": "a measured one from the Crystallography Open Database"}, "ground_state": {"method": "r²SCAN+rVV10", "program": "dft", "energy_above_hull_meV_per_atom": 0, "magnetic_order": "none"}, "notes_on_the_results": {"notes": ["The conductivity isn't settled, since in displacements as large as thermal motion's at 600 K the cubic forces are 40.8% of the harmonic ones, and we trust force constants of the lattice at rest only up to 30%. The fitted force constants give no imaginary phonon.", "Its phonons' widths are on average 84.8% of their frequencies, counting none as over 100%, where we trust this perturbation theory only up to 8%. Without four-phonon scattering, whose calculated rates are unsure once they are so high, the mean width would be 18.0%. Much of the heat would pass by tunnelling between modes, which this method overestimates in a crystal of weakly bound layers, chains or molecules. The solution itself came to 4.06 W/(m K), as a mean over directions. That and the figures below may be far off, and count as no values. In our tests, crystals that were too anharmonic mostly came out at 0.4 to 0.9 times their measured conductivities, but CuI at 4 times. The force constants were fitted to the forces in 58 randomly displaced supercells, with Born charges found by perturbation theory with r²SCAN.", "By direction, the solution came to 4.96 W/(m K) in the plane of a and b, and 2.25 along c. The lowest isn't settled, since much of it is tunnelling between modes, which this method overestimates across weakly bound layers or chains. The middle principal value, 4.96, may be too high, since 100% of it is tunnelling between modes, which this method overestimates across weakly bound chains or molecules.", "The heat capacity is 3.32 MJ/(m³ K). In displacements as large as classical thermal motion's, the cubic forces are 41% of the harmonic ones. The strongest bonds set that figure, which says little of a loosely held atom. Over all the modes, most of which carry little heat, the phonons' widths are on average 84.8% of their frequencies, and would be 18.0% without four-phonon scattering. Four-phonon collisions make 70% of the scattering of those that carry the heat.", "Half of the heat is carried by phonons below 107 cm⁻¹, and nine tenths below 259, in a spectrum that reaches 3420 and whose widest gap runs from 1747 to 2837. Half is carried by free paths of over 0.07 nm, in modes that hold 3.9% of the heat capacity. Half is carried by phonons that are faster than 1.4 km/s, and half by those that live longer than 0.05 ps. These medians follow whichever modes still carry the heat, so more scattering can raise them.", "By frequency, in steps of 50 cm⁻¹ from zero, the shares of the heat are 29, 16, 27, 6, 9, 7 and 4%, with 3% above 350. By branch, counted from the lowest at each wavevector, the first 6 carry 10, 16, 6, 2, 1 and 1%, and the other 66 together 64%.", "These are the 8 modes with the largest shares of the heat on this mesh of 225 wavevectors, each with its number of equivalent wavevectors, its frequency, speed and lifetime, and their joint share: branch 2 at q = (1/5, 0, 0), ×6, 26 cm⁻¹, 2.5 km/s, 0.26 ps, 8.1%; branch 1 at q = (1/5, 0, 0), ×6, 19 cm⁻¹, 1.7 km/s, 0.32 ps, 4.9%; branch 3 at q = (1/5, 0, 0), ×6, 48 cm⁻¹, 3.3 km/s, 0.03 ps, 1.8%; branch 1 at q = (0, 0, 1/3), ×2, 12 cm⁻¹, 1.4 km/s, 0.54 ps, 1.8%; branch 2 at q = (0, 0, 1/3), ×2, 12 cm⁻¹, 1.4 km/s, 0.54 ps, 1.8%; branch 12 at q = (2/5, 1/5, 0), ×12, 112 cm⁻¹, 1.9 km/s, 0.07 ps, 1.6%; branch 3 at q = (0, 0, 1/3), ×2, 32 cm⁻¹, 2.8 km/s, 0.09 ps, 1.2%; branch 2 at q = (1/5, 0, 1/3), ×6, 31 cm⁻¹, 2.0 km/s, 0.07 ps, 1.2%. The modes nearest Γ also stand for the longer waves that the mesh misses, so their shares, and those of the lowest frequencies, depend on the mesh. The four-phonon rates are sampled at random, so the lifetime and share of a mode that is scattered mostly that way can be far off.", "It would be 3% higher without four-phonon scattering, the same with one isotope of each element, and the same by relaxation times. Tunnelling between modes gives 100% of it, or 4.0 W/(m K), which is left out of the shares of the heat above. In grains of 100 nm, whose walls scatter every phonon, it is 4.06 W/(m K), or 100% as much. That includes 4.0 W/(m K) of tunnelling, which was calculated again with the walls' scattering added to the modes' widths. Of the heat in those grains, tunnelling aside, half is carried below 107 cm⁻¹ and nine tenths below 259, and the lowest three branches carry 32%. Tunnelling isn't calculated again for the mean values without four-phonon scattering and with one isotope of each element, but is held at 4.0 W/(m K).", "By the fitted force constants, the lowest optical mode at Γ is 51 cm⁻¹, moving the atoms mostly along c, with 98% of its kinetic energy on F (96% on F2); and the lowest mode of the waves that double the cell, at q = (0, 1/2, 1), is 33 cm⁻¹, with 94% of its kinetic energy on F (88% on F2). Under 40 cm⁻¹ the fit can be off by tens of cm⁻¹, and can hide a weak instability. A mode can be low because its atoms are heavy, so these shares needn't show which atom is held most loosely.", "At 600 K its phonons are strongly damped. Heat then also shifts their frequencies, which is left out, and can change the value by a third or more. The widths and the four-phonon share may be too high, and the conductivity too low, since the crystal has stiff bonds, with phonons up to 3420 cm⁻¹, and where such bonds swing, as in a molecular ion, this method can overstate four-phonon scattering. Hydrogen's zero-point motion is large, and its effect on the force constants is left out. In our test, r²SCAN gave LiH 1.5 times its measured conductivity, and NaH 3 times a pressed pellet's.", "A separate calculation of its harmonic spectrum, by frozen waves, found no imaginary mode at its own wavevectors.", "The remaining notes are on the crystal's structure and ground state.", "Its volume ends 8% smaller than in the measured structure from which it began. The calculation leaves out thermal and zero-point expansion."]}, "run_times": {"this_property": ["Drawing of randomly displaced supercells: 3 s on 4 vCPUs (AMD EPYC).", "r²SCAN+rVV10 single point, 62 runs: from 4 s (96 atoms, 4 k-points) to 22 s (120 atoms, 9 k-points) on 16 vCPUs, summing to 11 min.", "r²SCAN DFPT permittivity and Born charges with their ground state (24 atoms, 50 k-points, further k-points of its own for the field's response): 12 s on 16 vCPUs (Intel Xeon).", "phono3py and FourPhonon, phonon Boltzmann transport with three-phonon scattering and randomly sampled four-phonon processes, after a fit of force constants to given forces (24 atoms, 225 three-phonon q-points): 2.9 min on 16 vCPUs (Intel Xeon).", "Together these used 3.8 vCPU-hours."]}}